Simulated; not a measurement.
{"formula": "RbK2ZnCl5", "space_group": "I4/mcm", "property": "electric field gradients and quadrupole couplings", "method": {"name": "r²SCAN+rVV10", "program": "dft", "known_error": "In our tests on 74 crystals, 83 quadrupole couplings of various elements lay typically 10% from the measured ones, and within 25% four times in five, though small ones can be far off."}, "notes": ["The gradients are for atoms at rest. Vzz is the tensor's principal value of largest size. A coupling is the size of eQVzz/h, for the isotope's tabulated quadrupole moment Q (Stone, IAEA, INDC(NDS)-0833, 2021). A site's number counts its element's sites in the structure's order.", "The remaining notes are on the crystal's structure and ground state.", "The gap of a halide in r²SCAN+rVV10 is typically 25 to 35% too narrow, by our tests."], "values": {"sites": {"Rb": {"Vzz_1e21_V_per_m2": -2.15, "asymmetry": 0.0, "isotope": "87Rb", "quadrupole_coupling_size_MHz": 6.93, "highest_NQR_line_MHz": 3.47}, "K": {"Vzz_1e21_V_per_m2": -1.7, "asymmetry": 0.05, "isotope": "39K", "quadrupole_coupling_size_MHz": 2.47, "highest_NQR_line_MHz": 1.24}, "Zn": {"Vzz_1e21_V_per_m2": -1.61, "asymmetry": 0.0, "isotope": "67Zn", "quadrupole_coupling_size_MHz": 4.75, "highest_NQR_line_MHz": 1.43}, "Cl1": {"Vzz_1e21_V_per_m2": -0.079, "asymmetry": 0.0, "Vzz_axis": "along c (towards a neighbouring Rb)", "isotope": "35Cl", "quadrupole_coupling_size_MHz": 0.156, "highest_NQR_line_MHz": 0.078}, "Cl2": {"Vzz_1e21_V_per_m2": 9.82, "asymmetry": 0.01, "Vzz_axis": "towards a neighbouring Zn", "isotope": "35Cl", "quadrupole_coupling_size_MHz": 19.4, "highest_NQR_line_MHz": 9.7}}}, "structure": {"cell": {"a": 8.402, "c": 13.883}, "sites": [["Rb", "4a", 0, 0, 0.25], ["K", "8h", 0.16, 0.66, 0], ["Zn", "4b", 0, 0.5, 0.25], ["Cl", "4c", 0, 0, 0], ["Cl", "16l", 0.1481, 0.6481, 0.3513]], "relaxed_in": "r²SCAN+rVV10", "starting_structure": "a calculated one from the Alexandria database"}, "ground_state": {"method": "r²SCAN+rVV10", "program": "dft", "energy_above_hull_meV_per_atom": 0, "magnetic_order": "none"}, "notes_on_the_results": {"notes": ["By Löwdin's projections, Cl1's p orbital along the axis of Vzz holds 1.94 electrons, and the two across it 1.94 each on average; Cl2's p orbital along the axis of Vzz holds 1.82 electrons, and the two across it 1.95 each on average. These counts move charge from anions to cations, so they compare only between sites with like neighbours, and to about 0.03 electron. In our tests an imbalance of under 0.2 electron followed the gradient poorly."]}, "run_times": {"this_property": ["r²SCAN+rVV10 single point with electric field gradients (18 atoms, 75 k-points): 34 s on 4 vCPUs (Intel Xeon).", "r²SCAN+rVV10 single point (18 atoms, 75 k-points): 44 s on 4 vCPUs (Intel Xeon).", "Together these used 5.2 vCPU-minutes."]}}